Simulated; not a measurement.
{"material": "amorphous Si₅₃B₄₇ oxide", "nominal_atomic_percent": {"B": 17.0, "O": 63.83, "Si": 19.17}, "how_its_cells_were_made": "The learned potential PET-MAD-S 1.6 cooled 6 melts of about 100 atoms (starting temperature 4400 to 4500 K) at 120 K/ps, with its pressure corrected to DFT's, to 45% of their starting temperature, and then to 300 K in a few ps. VASP, in r²SCAN+rVV10 without spin, then relaxed each glass's atoms and volume at 0 K. Springs kept the hot anions from pairing. So fast a quench leaves more disorder than a real glass has, and the composition may really crystallise or unmix.", "cell": "Number 1 of 6. One cell's values scatter about the glass's.", "atoms_in_the_cell": {"B": 16, "O": 62, "Si": 19}, "structure": {"method": "A learned potential's quench, last relaxed in r²SCAN+rVV10 by our DFT code.", "cubic_cell_side_angstrom": 11.23, "positions_angstrom": {"B": [[9.11, 6.26, 1.19], [9.39, 2.98, 10.03], [5.84, 1.58, 9.8], [8.85, 1.65, 5.97], [1.77, 9.34, 9.98], [10.98, 7.05, 2.69], [5.06, 5.85, 9.26], [8.72, 10.69, 1.55], [1.12, 3.81, 6.59], [7.79, 2.35, 8.19], [10.88, 8.3, 10.34], [2.0, 10.78, 3.53], [3.36, 4.73, 10.72], [8.71, 1.86, 0.97], [8.63, 7.47, 10.3], [8.52, 5.36, 3.41]], "O": [[0.52, 3.31, 7.69], [2.32, 10.4, 9.31], [7.79, 7.52, 9.23], [2.24, 5.49, 10.49], [6.35, 9.49, 10.1], [0.14, 8.3, 3.05], [4.73, 4.51, 5.62], [4.78, 0.98, 2.48], [10.25, 6.93, 1.54], [2.47, 8.16, 10.08], [3.55, 0.05, 7.11], [6.12, 8.86, 7.56], [9.67, 10.16, 7.5], [4.62, 9.57, 5.42], [5.09, 0.89, 5.12], [8.42, 4.19, 4.06], [10.09, 1.2, 6.29], [5.23, 7.19, 9.42], [3.66, 2.76, 4.01], [0.63, 10.77, 3.5], [2.4, 3.45, 6.27], [6.27, 2.77, 3.74], [3.21, 3.54, 0.14], [6.62, 2.05, 8.81], [7.89, 2.0, 6.87], [5.32, 5.19, 8.09], [2.72, 10.48, 2.4], [7.49, 10.2, 1.18], [6.37, 0.78, 10.79], [4.84, 10.24, 0.83], [0.46, 9.41, 10.4], [6.74, 8.16, 5.08], [0.14, 7.05, 10.07], [4.52, 1.9, 9.76], [4.7, 7.05, 6.29], [2.5, 8.9, 7.14], [1.57, 7.08, 5.44], [2.64, 11.13, 4.68], [0.44, 4.71, 5.78], [10.14, 9.46, 5.02], [4.59, 5.1, 10.3], [10.85, 1.05, 8.82], [0.01, 8.18, 7.2], [0.15, 5.96, 3.42], [2.51, 5.05, 4.17], [9.2, 0.58, 0.91], [8.59, 6.54, 4.12], [8.52, 5.39, 2.04], [8.52, 6.45, 11.2], [9.54, 8.49, 10.45], [3.02, 0.95, 0.5], [8.21, 2.32, 2.14], [8.66, 2.68, 11.12], [8.55, 1.67, 4.63], [10.74, 3.22, 10.14], [0.93, 10.98, 7.05], [1.91, 2.13, 9.61], [1.85, 6.53, 8.08], [7.01, 5.8, 6.16], [8.82, 3.04, 8.78], [8.86, 7.71, 6.49], [9.44, 10.06, 2.53]], "Si": [[3.84, 0.05, 1.56], [0.44, 2.45, 9.05], [7.83, 7.02, 5.46], [9.96, 8.88, 6.52], [1.51, 7.65, 6.94], [3.17, 2.1, 10.62], [4.97, 1.85, 3.82], [5.44, 5.62, 6.54], [1.13, 5.71, 4.69], [7.87, 2.72, 3.63], [10.67, 9.69, 3.5], [6.28, 10.49, 0.12], [3.34, 3.95, 5.03], [1.7, 6.77, 9.69], [5.51, 8.45, 6.11], [3.99, 11.03, 5.57], [10.67, 0.23, 7.44], [2.31, 10.42, 7.69], [6.37, 8.28, 9.06]]}}, "density": {"method": "The volume that VASP's r²SCAN+rVV10 gave after the learned potential's quench.", "known_error": "It was 4% from the measured density (root mean square) in 45 oxide glasses and dense films.", "g_per_cm3": 1.99}, "thermal_conductivity": {"method": "Calculated by the harmonic theory of Allen and Feldman, in r²SCAN+rVV10 without spin, by our plane-wave PAW DFT code. That relaxed the cell's atoms again at its volume, to 0.003 eV/Å, and found its force constants by perturbation theory, at 500 eV and Γ. They were interpolated to 4×4×4 wavevectors, with the long-ranged forces of the Born charges. A mode's diffusivity sums its couplings to the others by the heat flux, and we gave that sum's delta function a Gaussian's standard deviation of 1.8 meV, which is four spacings of the lower half of the modes. The modes have Bose–Einstein statistics, and the structure is frozen at every temperature. Anharmonicity, the long free paths of sound waves, any electrons' heat and a film's interfaces are left out.", "known_error": "It usually reads low, and it failed its check on films. For about 55 bulk oxide glasses at room temperature, it gave a median 0.8 of the measured value, and 0.65 to 1.1 for eight in ten. About a quarter of those were measured as diffusivities, which we multiplied by our own heat capacities. For 19 oxide and nitride films the median was 0.8 too, but that range was 0.5 to 1.6, and it predicted the changes between one laboratory's films no better than assuming none. In–Zn and In–Ga–Zn oxides read 0.45 to 0.75, and no oxide of Hf or Zr could be checked. Other temperatures are nearly unchecked, and the cold values can be much lower still, as Si₃N₄'s was at 100 K.", "cautions": ["Some of these results are doubtful; see the notes after them."], "at_300_k_w_per_m_k": 0.693, "along_x_y_and_z_at_300_k_w_per_m_k": [0.723, 0.614, 0.743], "by_temperature_w_per_m_k": {"100 K": 0.347, "150 K": 0.472, "200 K": 0.565, "250 K": 0.637, "300 K": 0.693, "400 K": 0.775, "500 K": 0.831, "600 K": 0.869}, "notes_on_the_results": {"cautions": ["In this cell, some interpolated modes away from Γ are imaginary, and are left out."]}}, "dielectric_response": {"method": "Perturbation theory in r²SCAN+rVV10 by our DFT code, on a shifted 2×2×2 mesh, with the ions' part from the harmonic modes at Γ. One soft mode can dominate that part in a cell.", "known_error": "These weren't themselves checked against measurements. In 356 oxide cells both constants were a median 2% above those of a method in VASP, whose static constant erred by about 25% against measured oxides. That one was 1.6 to 1.8 times too high for five of nine films with much La or Zr, and only 0.4 to 0.6 of the four highest measured constants, those of Nb₂O₅, SrTa₂O₆, LaLuO₃ and a bismuth borate.", "electronic_dielectric_constant": 2.08, "static_dielectric_constant": 3.44, "mean_born_charges_e": {"B": 2.25, "O": -1.56, "Si": 3.19}}, "run_times": ["r²SCAN+rVV10 relaxation, perturbation theory with a field and Allen–Feldman sums in our DFT code (97 atoms): 397 s on 16 vCPUs (AMD EPYC)."]}